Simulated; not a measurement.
{"material": "amorphous Al₆₀Si₄₀ oxynitride with 27% N", "family": "silicate glasses and oxynitrides", "design": {"base": "Si", "second": "Al", "second_percent": 60, "third": null, "third_percent": 0, "fourth": null, "fourth_percent": 0, "nitrogen": 27}, "nominal_atomic_percent": {"Al": 24.02, "N": 16.19, "O": 43.77, "Si": 16.01}, "method": "One cell of this glass, which learned potentials quenched from the melt and DFT then relaxed. One cell's values scatter about the glass's. Springs kept the hot anions from pairing. So fast a quench leaves more disorder than a real glass has, and the composition may really crystallise or unmix. VASP then calculated the cells in r²SCAN+rVV10 at one k-point, without spin. A cell counts as relaxed if no force is over 0.15 eV/Å. A learned potential proposes how the ions follow a strain or a field, and directions in which it slides are pinned. That can leave one cell's modulus a fifth too high. The moduli are Voigt's averages, an upper bound. Neighbours are counted within 1.32 times the cation's usual distance to its three nearest anions, and their means are over the cations. The mean bond length averages each kind of bond's median. The formation energy is from the elements' crystals and molecules, whose runs had their own cutoff and k-meshes, with no correction. The electrons' responses are plain r²SCAN's. The spectrum is of independent electrons on a finer mesh, with the empty bands raised by HSE06's shift. Tauc's line is fitted where α is 30,000 to 200,000 per cm, and no gap is given where it ends well below the cells' lowest transitions. The index is at 633 nm, from ε∞ in a finite field, with that spectrum's dispersion.", "check_against_measurements": {"summary": "Against measurements on dense films and bulk glasses of oxides and oxynitrides, this method's mean error, and its root-mean-square error in a change, were: density 1% low and 5% (45 cases); Young's modulus 18% low and 21% (29 cases); index 1% high and 3% (34 cases); dielectric constant κ 3% low and 37% (76 cases); Tauc gap 13% low and 23% (31 cases, and 1 with no value). Over amorphous materials of all sorts, they were 1% high and 2% for 50 bond lengths, and 1% high and 13% for 53 coordination numbers. No formation energy or thermal conductivity was compared.", "properties": {"density": {"bar": "met", "least_change_taken_as_resolved": "12%"}, "Young's modulus": {"bar": "missed, with an error in a change of 21% (23% among films), against a bar of 11% and 64% for predicting no change", "least_change_taken_as_resolved": "26%"}, "refractive index": {"bar": "missed, with an error in a change of 4.1% among films, against a bar of 3.5% and 19% for predicting no change", "least_change_taken_as_resolved": "7%"}, "dielectric constant κ": {"bar": "missed, with an error in a change of 37% (45% among films), against a bar of 15% and 90% for predicting no change", "least_change_taken_as_resolved": "57%"}, "Tauc gap": {"bar": "missed, with an error in a change of 23%, against a bar of 9% and 39% for predicting no change", "least_change_taken_as_resolved": "26%"}, "mean bond length": {"bar": "missed, with an error in a change of 2.7% among films, against a bar of 2% and 22% for predicting no change", "least_change_taken_as_resolved": "4%"}, "mean coordination number": {"bar": "missed, with an error in a change of 13% (15% among films), against a bar of 10% and 69% for predicting no change", "least_change_taken_as_resolved": "17%"}}}, "atoms_in_the_cell": {"Al": 25, "N": 17, "O": 44, "Si": 16}, "density_g_per_cm3": 3.095, "youngs_modulus_gpa": 176.575, "mean_coordination": 4.415, "mean_bond_length_angstrom": 1.794, "formation_energy_ev_per_atom": -2.519, "static_dielectric_constant": 8.671, "refractive_index": 1.771, "tauc_gap_ev": 5.585, "bulk_modulus_gpa": 130.408, "shear_modulus_gpa": 69.281, "electronic_dielectric_constant": 3.077, "hse06_gap_between_levels_at_gamma_ev": 4.464, "failures": [], "structure_from_the_learned_potential": {"cubic_cell_side_angstrom": 10.35, "positions_angstrom": {"Al": [[2.723, 7.012, 9.485], [1.153, 4.965, 7.086], [8.039, 2.061, 2.849], [7.343, 8.236, 5.847], [7.79, 3.361, 8.947], [4.138, 4.631, 5.471], [5.273, 5.222, 8.468], [3.383, 8.146, 1.606], [1.16, 4.505, 4.465], [0.131, 4.811, 9.564], [5.133, 0.611, 2.661], [9.674, 1.584, 0.728], [5.745, 2.171, 7.516], [2.045, 2.283, 9.267], [4.029, 5.191, 2.589], [1.403, 10.098, 10.326], [10.028, 2.103, 7.949], [8.104, 6.519, 8.495], [9.791, 6.705, 5.667], [0.407, 8.626, 3.909], [1.824, 0.318, 2.764], [0.95, 3.257, 2.029], [8.724, 3.63, 5.768], [2.464, 8.735, 5.613], [5.357, 8.087, 9.131]], "N": [[4.064, 7.965, 5.299], [3.979, 6.926, 2.791], [1.028, 6.241, 8.439], [9.882, 5.741, 0.702], [0.785, 0.903, 8.858], [7.86, 5.651, 2.763], [1.663, 3.74, 0.283], [5.569, 1.38, 1.002], [10.164, 4.883, 5.739], [1.215, 2.478, 4.093], [0.524, 5.089, 2.85], [0.253, 1.069, 6.367], [2.547, 9.743, 7.16], [6.537, 7.659, 4.214], [8.735, 2.02, 4.61], [4.463, 4.084, 1.225], [9.351, 3.128, 1.961]], "O": [[9.097, 7.699, 9.281], [8.385, 7.018, 6.725], [2.83, 4.081, 3.347], [6.067, 8.159, 7.106], [6.164, 3.829, 7.997], [8.281, 0.786, 1.625], [6.363, 6.548, 9.032], [9.868, 9.957, 0.389], [3.648, 3.041, 9.153], [0.055, 8.913, 7.495], [4.739, 9.269, 2.778], [1.032, 1.428, 1.468], [1.475, 8.44, 9.586], [8.775, 4.925, 8.757], [4.894, 5.695, 6.708], [6.633, 0.872, 3.622], [2.205, 6.57, 0.898], [4.164, 7.924, 0.062], [9.101, 7.669, 4.29], [3.954, 2.899, 5.293], [6.943, 3.696, 0.139], [2.405, 4.989, 5.782], [10.333, 0.071, 3.641], [5.097, 9.885, 8.978], [8.127, 8.368, 1.972], [3.476, 1.339, 3.137], [7.091, 9.584, 10.311], [7.848, 9.876, 5.665], [3.739, 5.459, 9.383], [6.734, 1.531, 8.879], [0.954, 7.674, 5.388], [8.568, 2.842, 7.303], [0.531, 7.798, 2.406], [5.183, 4.953, 3.983], [2.303, 9.568, 1.469], [9.269, 2.481, 9.627], [2.975, 0.596, 9.667], [6.626, 3.284, 2.69], [2.086, 9.494, 4.094], [4.24, 1.375, 7.427], [0.925, 3.512, 8.11], [3.896, 7.568, 8.064], [6.431, 1.796, 6.016], [7.34, 4.427, 5.136]], "Si": [[3.645, 0.163, 8.228], [3.325, 4.12, 10.309], [7.863, 7.344, 3.209], [0.945, 10.305, 7.427], [4.886, 7.92, 3.79], [9.262, 4.844, 2.006], [0.239, 7.804, 8.687], [2.96, 2.572, 4.09], [6.103, 0.526, 9.964], [5.842, 3.109, 1.109], [7.379, 0.943, 5.122], [6.776, 4.663, 3.688], [10.341, 1.335, 4.747], [0.775, 6.394, 1.685], [4.708, 7.371, 6.673], [8.401, 9.594, 0.975]]}}, "structure_relaxed_by_dft": {"cubic_cell_side_angstrom": 10.35, "positions_angstrom": {"Al": [[2.731, 7.018, 9.478], [1.159, 4.956, 7.082], [8.032, 2.068, 2.843], [7.35, 8.241, 5.852], [7.793, 3.358, 8.948], [4.144, 4.633, 5.476], [5.276, 5.22, 8.473], [3.377, 8.132, 1.596], [1.163, 4.513, 4.463], [0.126, 4.797, 9.561], [5.135, 0.613, 2.664], [9.675, 1.59, 0.743], [5.747, 2.175, 7.512], [2.045, 2.275, 9.273], [4.023, 5.192, 2.587], [1.402, 10.096, 10.329], [10.029, 2.103, 7.956], [8.098, 6.518, 8.495], [9.792, 6.7, 5.671], [0.404, 8.623, 3.912], [1.842, 0.305, 2.757], [0.958, 3.258, 2.033], [8.719, 3.628, 5.778], [2.46, 8.724, 5.616], [5.358, 8.094, 9.127]], "N": [[4.059, 7.955, 5.297], [3.974, 6.928, 2.793], [1.027, 6.243, 8.43], [9.885, 5.74, 0.695], [0.785, 0.903, 8.861], [7.855, 5.654, 2.761], [1.661, 3.73, 0.285], [5.57, 1.381, 1.006], [10.165, 4.874, 5.739], [1.207, 2.484, 4.094], [0.522, 5.09, 2.85], [0.253, 1.073, 6.367], [2.539, 9.737, 7.165], [6.536, 7.662, 4.222], [8.737, 2.023, 4.608], [4.464, 4.093, 1.217], [9.349, 3.129, 1.965]], "O": [[9.092, 7.693, 9.291], [8.388, 7.018, 6.732], [2.82, 4.071, 3.325], [6.066, 8.169, 7.104], [6.171, 3.827, 8.002], [8.29, 0.78, 1.637], [6.36, 6.551, 9.03], [9.878, 9.959, 0.391], [3.649, 3.042, 9.145], [0.039, 8.922, 7.506], [4.745, 9.272, 2.784], [1.031, 1.423, 1.482], [1.472, 8.438, 9.584], [8.768, 4.926, 8.756], [4.896, 5.691, 6.713], [6.634, 0.882, 3.621], [2.21, 6.565, 0.89], [4.165, 7.922, 0.057], [9.103, 7.665, 4.292], [3.95, 2.901, 5.29], [6.944, 3.698, 0.138], [2.409, 4.988, 5.777], [10.332, 0.067, 3.647], [5.095, 9.889, 8.98], [8.128, 8.369, 1.975], [3.472, 1.334, 3.136], [7.094, 9.588, 10.309], [7.86, 9.881, 5.659], [3.73, 5.456, 9.368], [6.74, 1.534, 8.876], [0.952, 7.669, 5.392], [8.569, 2.835, 7.308], [0.54, 7.798, 2.406], [5.177, 4.956, 3.988], [2.312, 9.562, 1.461], [9.277, 2.492, 9.636], [2.973, 0.601, 9.665], [6.622, 3.289, 2.69], [2.085, 9.493, 4.099], [4.251, 1.364, 7.415], [0.919, 3.515, 8.117], [3.891, 7.57, 8.059], [6.433, 1.805, 6.012], [7.34, 4.423, 5.137]], "Si": [[3.64, 0.162, 8.221], [3.318, 4.12, 10.307], [7.858, 7.345, 3.212], [0.94, 10.308, 7.43], [4.884, 7.921, 3.79], [9.258, 4.847, 1.999], [0.235, 7.799, 8.686], [2.952, 2.571, 4.089], [6.101, 0.53, 9.963], [5.838, 3.111, 1.106], [7.386, 0.951, 5.121], [6.772, 4.671, 3.688], [10.339, 1.335, 4.746], [0.777, 6.393, 1.681], [4.709, 7.368, 6.67], [8.408, 9.592, 0.974]]}}, "run_times": ["melt and quench on the learned potential PET-MAD-S 1.6 (with VASP's single points, to correct its pressure), 6 runs (100 to 102 atoms): 6,114 to 7,107 s each on 4 vCPUs (AMD EPYC).", "r²SCAN+rVV10 relaxation in VASP, 6 runs (100 to 102 atoms): 169 to 303 s each on 16 vCPUs (AMD EPYC, Intel Xeon).", "r²SCAN response to a field in VASP, 4 runs (100 to 102 atoms): 515 to 1,081 s each on 16 vCPUs (AMD EPYC).", "r²SCAN+rVV10 force constants in VASP, 4 runs (100 to 102 atoms): 372 to 597 s each on 16 vCPUs (AMD EPYC).", "r²SCAN+rVV10 elastic constants in VASP, 6 runs (100 to 102 atoms): 577 to 859 s each on 16 vCPUs (AMD EPYC, Intel Xeon).", "HSE06 levels in VASP, 4 runs (100 to 102 atoms): 73 to 112 s each on 16 vCPUs (AMD EPYC, Intel Xeon).", "r²SCAN optical spectrum in VASP, 4 runs (100 to 102 atoms): 487 to 700 s each on 16 vCPUs (AMD EPYC)."]}